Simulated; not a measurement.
{"formula": "AgBi2InS5", "space_group": "Cmc2_1", "property": "point defect", "of": {"defect": "Bi vacancy", "site": ["Bi", "4a", 0, 0.347, 0.2778]}, "method": {"name": "r²SCAN supercell at one k-point, searched from several starting structures in PBEsol, corrected for its size, and set against HSE06's band edges", "program": "VASP 6.6.1, with our DFT code for the band edges and the permittivity, and pydefect 0.10.1 for the correction"}, "notes": ["At a charge of −1 or above, the vacancy's holes can bond the anions around it in many ways. So further starting structures brought those anions together, or moved one towards the empty site. The most promising new structures, if any, were also relaxed in r²SCAN, and count where it finds them clearly lower. A still lower one isn't ruled out.", "Only the nearest neighbours are listed, so longer bonds may be left out.", "The remaining notes are on the crystal's structure and ground state.", "r²SCAN puts Cu's and Ag's filled d levels too high, so such a compound's gap is typically 0.6 to 1.1 eV too narrow, and can close.", "With spin–orbit coupling a gap in r²SCAN is usually too narrow, so it needn't be nearer the real one than the gap without."], "caution": "Some of these results are doubtful; see the notes after them.", "values": {"host_band_gap_eV": 1.86, "stable_charges": [1, -1, -3], "further_charges_may_be_stable": true, "transition_levels": [{"charges": "+1/-1", "above_valence_band_eV": 0.56, "below_conduction_band_eV": 1.3}, {"charges": "-1/-3", "above_valence_band_eV": 0.66, "below_conduction_band_eV": 1.2}], "formation_energy_with_fermi_level_at_valence_band_top_eV": {"+1": 0.87, "-1": 1.99, "-3": 3.31}, "formation_energy_with_fermi_level_in_mid_gap_eV": 0.52, "growth_for_these_energies": {"favours_the_defect": "most", "chemical_potentials_from_elements_at_0_K_eV": {"Bi": -1.07}, "in_equilibrium_with": ["the phases into which the crystal would decompose, in its place", "elemental S", "solid Bi₂S₃ from the Materials Project"]}, "opposite_growth": {"chemical_potentials_from_elements_at_0_K_eV": {"Bi": -0.04}, "in_equilibrium_with": ["the phases into which the crystal would decompose, in its place", "elemental Ag", "solid Bi₂S₃ from the Materials Project", "solid AgInS₂ from the Materials Project", "solid AgIn₅S₈ from the Materials Project"], "adds_to_formation_energy_eV": 1.03}}, "structure": {"cell": {"a": 3.923, "b": 17.691, "c": 12.714}, "sites": [["Ag", "4a", 0, 0.0124, 0], ["Bi", "4a", 0, 0.347, 0.2778], ["Bi", "4a", 0, 0.4047, 0.7338], ["In", "4a", 0, 0.2937, 0.9828], ["S", "4a", 0, 0.0033, 0.6972], ["S", "4a", 0, 0.1453, 0.924], ["S", "4a", 0, 0.2064, 0.329], ["S", "4a", 0, 0.2192, 0.6136], ["S", "4a", 0, 0.4347, 0.9328]], "relaxed_in": "r²SCAN", "starting_structure": "a calculated one from the Alexandria database"}, "ground_state": {"method": "r²SCAN", "program": "our DFT code", "energy_above_hull_meV_per_atom": 46, "magnetic_order": "none"}, "notes_on_the_results": {"notes": ["Charges from +1 to −3 were calculated, in a supercell of 54 atoms whose images lie 10.6 Å apart. There, at one mean-value k-point, away from Γ, VASP relaxed 37 defect structures with PBEsol, and then, with r²SCAN, the best at each charge that the defect held. A relaxation stops, often at its first step in the second functional, once it is predicted to gain under 4 meV more in the first or 8 meV in the second, and that gain is counted. One that runs out of steps may have up to 50 meV left. The size correction (after Kumagai and Oba) uses a static permittivity of 16 to 84 by axis. Of two sites it is on the one that is lowest at a charge of −3, by 0.56 eV in PBEsol. Its other charges were started only there, and on another site its levels may differ.", "Aligned by the mean electrostatic potential, HSE06's valence-band top lies 0.47 eV below r²SCAN's, and its conduction-band bottom 0.09 eV above r²SCAN's, whose gap is 1.30 eV with the supercell's settings. These values leave out spin–orbit coupling, which narrows the ground state's gap by 0.33 eV. Unless it is said below, a deep level stays put while those edges move, so its depth changes by that edge's shift.", "The level (+1/−1) takes more than one electron at once (negative U), and there the charge 0 lies 0.55 eV higher by a hydrogen-like estimate. The level (−1/−3) takes more than one electron at once (negative U), and there the charge −2 lies 0.53 eV higher by a hydrogen-like estimate.", "At a charge of −3, its 5 nearest S (at first 2.57 to 3.09 Å away) move by up to 0.2 Å outwards and 0.1 Å inwards. At a charge of −1, one S atom nearby moves 1.3 Å towards the site, and then has 1 S at 2.07 Å, while one other S atom moves 0.8 Å. At a charge of +1, one S atom nearby moves 2.3 Å, into the empty site, and then has 2 S at 2.05 to 2.10 Å.", "These energies put the crystal 46 meV per atom above its competing phases of other formulas, so it is taken as level with them, which narrows the chemical potentials' range or fixes them.", "With the Fermi level at the conduction-band bottom, In on Bi's site and a distant vacancy of In together cost 0.8 eV less, so there this vacancy may turn into such a pair.", "With the Fermi level less than 0.76 eV below the conduction-band bottom its energy is below zero, so it would form until it had pushed the Fermi level back."], "on_the_method": {"known_error": "This sort of defect wasn't checked systematically, but donors' levels deeper than 0.1 eV were 0.4 eV from measured ones on average, and anion vacancies' 0.6 eV; formation energies were 0.5 eV off for Schottky and Frenkel pairs, nearly all in halides, and a like calculation of neutral oxygen vacancies was 0.8 eV off."}}, "run_times": {"this_property": ["Our DFT code, r²SCAN single point (18 atoms, 24 k-points): 15 s on 4 vCPUs (AMD EPYC).", "Our DFT code, HSE06 single point with band energies (18 atoms, 60 k-points, bands at 3 k-points): 4.1 min on 32 vCPUs (Intel Xeon).", "Our DFT code, r²SCAN single point with band energies (18 atoms, 81 k-points, bands at 4 k-points): 27 s on 4 vCPUs (AMD EPYC).", "Our DFT code, r²SCAN DFPT Γ-point phonons, permittivity and Born charges with their ground state (18 atoms, 81 k-points, further k-points of its own for the field's response): 2.9 min on 16 vCPUs (AMD EPYC).", "Our DFT code, r²SCAN DFPT Γ-point phonons with their ground state (18 atoms, 240 k-points): 4.5 min on 16 vCPUs (AMD EPYC).", "pydefect, finite-size charge corrections, 39 runs: 2 to 3 s each on 4 vCPUs (AMD EPYC), summing to 1.7 min.", "Its runs, timed or not, include those on the perfect crystal, and any on an element, but not those behind its hull of competing phases."]}}